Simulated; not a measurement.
{"formula": "BiSe2", "space_group": "C2/m", "property": "point defect", "of": {"defect": "O on Se's site", "site": ["Se", "4i", 0.3126, 0, 0.3795]}, "method": {"name": "HSE06 supercell at one k-point, with the atoms held where r²SCAN+rVV10 left them after a search in PBEsol, and corrected for its size", "program": "VASP 6.6.1, with our DFT code for the band gap and the permittivities, and pydefect 0.10.1 for the correction"}, "notes": ["Charges from +2 to −2 were calculated, in a supercell of 48 atoms whose images lie 10.9 Å apart. There, at one mean-value k-point, away from Γ, VASP relaxed 18 defect structures with PBEsol, and then, with r²SCAN+rVV10, the best at each charge that the defect held. A relaxation stops, often at its first step in the second functional, once it is predicted to gain under 4 meV more in the first or 8 meV in the second, and that gain is counted. One that runs out of steps may have up to 50 meV left. The size correction (after Kumagai and Oba) uses a static permittivity of 16 to 101 by axis, from our DFT code's perturbation theory with r²SCAN. That functional gives this crystal a direct gap of only 0.54 eV, so the permittivity is a rough one, from a coarse k-mesh that avoids the points of high symmetry. Of two sites it is on the one that is lowest at a charge of 0, by 0.54 eV in PBEsol. Its other charges were started only there, and on another site its levels may differ.", "An electron that might trap itself beside it wasn't sought. Only the nearest neighbours are listed, so longer bonds may be left out.", "The remaining notes are on the crystal's structure and ground state.", "A crystal with this formula and space group has been made, but this one began from another, predicted structure, and needn't have the same arrangement of atoms.", "The ground state's two gaps alone don't show whether spin–orbit coupling has inverted the bands.", "Without spin–orbit coupling, the gap in r²SCAN+rVV10 of a compound of Pb, Bi or Po can be far wider than the real one, as it is in PbTe and Bi₂Te₃.", "With spin–orbit coupling a gap in r²SCAN+rVV10 is usually too narrow, unless the bands are inverted, so it needn't be nearer the real one than the gap without."], "caution": "The crystal's structure or ground state is in some doubt; see the notes after the results.", "values": {"host_band_gap_eV": 0.79, "stable_charges": [0], "transition_levels": []}, "structure": {"cell": {"a": 10.944, "b": 4.174, "c": 9.276, "beta": 127.7}, "sites": [["Bi", "4i", 0.0419, 0, 0.3251], ["Se", "4i", 0.3126, 0, 0.3795], ["Se", "4i", 0.4181, 0, 0.0426]], "relaxed_in": "r²SCAN+rVV10", "starting_structure": "a calculated one from the Alexandria database"}, "ground_state": {"method": "r²SCAN+rVV10", "program": "our DFT code", "energy_above_hull_meV_per_atom": 41, "magnetic_order": "none"}, "notes_on_the_results": {"notes": ["VASP then ran HSE06 on two of the defect's structures and on the perfect cell, with the atoms held. Those are the states that were stable in r²SCAN or might become so, and the hybrid hasn't tested any other charge. The valence-band top is the perfect cell's highest level, moved by r²SCAN's step from its k-point to the true top, and the gap of 0.8 eV is HSE06's by our DFT code. These values leave out spin–orbit coupling, which narrows the ground state's gap by 0.36 eV.", "The defect is neutral at every Fermi level, with no level found in the gap. No positive state was found to be stable in the gap. No negative state was found to be stable in the gap (though the crossing (0/−2) lies only 0.30 eV inside the conduction band).", "Counting from the valence-band top, the study from r²SCAN+rVV10's energies, in the same gap, has no level in the gap.", "At a charge of 0, it has 3 Bi at 2.15 to 2.38 Å and 1 Se at 3.26 Å, where Se had 3 Bi at 2.68 to 3.01 Å and 1 Se at 3.26 Å, and lies 0.9 Å off the site.", "The remaining notes are on the crystal's structure and ground state.", "Another structure of this formula, one from the Materials Project in space group C2/m too but with its atoms arranged differently, lies 26 meV per atom below the crystal."], "on_the_method": {"known_error": "This sort of defect wasn't checked systematically, but donors' levels deeper than 0.1 eV were 0.3 eV from measured ones on average, and anion vacancies' 0.5 eV."}}, "run_times": {"this_property": ["Our DFT code, r²SCAN single point, 2 runs (6 atoms): 7 s (72 k-points) and 15 s (240 k-points) on 4 vCPUs (AMD EPYC).", "Our DFT code, r²SCAN single point with band energies (6 atoms, 160 k-points, bands at 226 k-points): 12 s on 16 vCPUs (AMD EPYC).", "Our DFT code, r²SCAN single point with band energies, 2 runs (6 atoms, 160 k-points): 14 s (bands at 60 k-points) and 18 s (bands at 101 k-points) on 4 vCPUs (AMD EPYC).", "Our DFT code, HSE06 single point with band energies (6 atoms, 108 k-points, bands at 9 k-points): 2.4 min on 16 vCPUs (Intel Xeon).", "Our DFT code, r²SCAN single point with band energies (6 atoms, 135 k-points, bands at 4 k-points): 14 s on 4 vCPUs (Intel Xeon).", "Our DFT code, r²SCAN DFPT permittivity and Born charges with their ground state (6 atoms, 60 k-points): 2.0 min on 16 vCPUs (Intel Xeon).", "Our DFT code, r²SCAN DFPT Γ-point phonons with their ground state (6 atoms, 60 k-points): 3.4 min on 16 vCPUs (Intel Xeon).", "pydefect, finite-size charge corrections, 18 runs: 2 to 5 s each on 4 vCPUs (Intel Xeon), summing to 50 s.", "Its runs, timed or not, include those on the perfect crystal, and the semilocal search for the defect's structures."]}}